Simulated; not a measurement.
{"formula": "ScTi9N9", "space_group": "P-1", "property": "surface energy and work function", "of": {"face": "(-1 2 1)", "termination": "ScTi9N9, with ScTi9N9 at 2.12 Å beneath it as cut"}, "method": {"name": "r²SCAN on a slab", "program": "dft", "known_error": "In our r²SCAN tests, work functions were 0.2 eV too low on average and up to 0.7 (37 faces of 16 crystals), and five elements' mean surface energies within 21% of measurement; compounds' are untested."}, "notes": ["The surface stress is rough: in our test on one face of a metal, it went from 0.8 to 1.9 N/m with the mesh and the thickness.", "The cut breaks 35.3 Ti–Ti (2.92 to 3.12 Å), 17.7 Ti–N (2.06 to 2.15 Å), 8.8 Sc–Ti (2.94 to 3.03 Å) and 2.2 Sc–N (2.17 Å) bonds per nm², for the two new faces together.", "The slab is bare and stoichiometric. A learned potential (PET-OMat) chose its cut and starting positions, from which r²SCAN relaxed it. A reconstruction may have been missed, and no other thickness was tried."], "structure": {"cell": {"a": 5.2, "b": 6.016, "c": 6.737, "alpha": 77.11, "beta": 75.06, "gamma": 73.17}, "sites": [["Sc", "1a", 0, 0, 0], ["Ti", "1c", 0, 0.5, 0], ["Ti", "2i", 0.1864, 0.297, 0.6015], ["Ti", "2i", 0.1913, 0.8074, 0.6059], ["Ti", "2i", 0.3924, 0.6034, 0.1905], ["Ti", "2i", 0.3968, 0.1009, 0.2067], ["N", "1f", 0.5, 0, 0.5], ["N", "2i", 0.098, 0.4005, 0.3006], ["N", "2i", 0.1016, 0.8974, 0.3066], ["N", "2i", 0.3065, 0.2051, 0.8962], ["N", "2i", 0.3067, 0.6933, 0.8984]], "relaxed_in": "r²SCAN", "starting_structure": "a calculated one from the Materials Project", "slab": {"atoms": 95, "thickness_A": 10.6, "surface_cell": {"a": 9.52, "b": 9.51, "gamma": 90.2}}}, "values": {"surface_energy_J_per_m2": 1.56, "work_function_eV": 2.69, "tensile_surface_stress_averaged_over_directions_N_per_m": 4.0, "outer_atoms_move_out_from_slab_middle_A": {"Ti": {"least": -0.18, "greatest": -0.07}, "N": 0.05, "Sc": 0.08}}, "ground_state": {"method": "r²SCAN", "program": "dft", "energy_above_hull_meV_per_atom": 18, "magnetic_order": "none"}, "run_times": {"this_property": ["The learned potential PET-OMat, first guess at the structure, which DFT may not use (19 atoms): 9 s on 4 vCPUs (Intel Xeon).", "The learned potential PET-OMat, screening and relaxations of candidate slabs, 4 runs: from 49 s (at most 200 atoms, 2 faces) to 2.7 min (at most 112 atoms, 19 faces) on 16 vCPUs, summing to 6.7 min.", "r²SCAN relaxation in a fixed cell (95 atoms, 16 k-points, cell with vacuum, 6 steps): 2.0 min on 16 vCPUs (AMD EPYC).", "r²SCAN single point, 2 runs: 4 s (19 atoms, 1,116 k-points) and 5 s (95 atoms, 36 k-points, cell with vacuum) on one H100 GPU.", "r²SCAN relaxation in a fixed cell, 4 runs (cell with vacuum): from 54 s (38 atoms, 42 k-points, 5 steps) to 2.4 min (76 atoms, 28 k-points, 6 steps) on 16 vCPUs, summing to 6.4 min.", "r²SCAN single point, 8 runs: from 52 s (19 atoms, 1,089 k-points) to 2.1 min (38 atoms, 660 k-points) on 16 vCPUs (AMD EPYC), summing to 12 min.", "Together these used 7.4 vCPU-hours and 10 s of an H100.", "These runs were for 5 cuts of its faces together."]}}